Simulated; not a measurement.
{"formula": "Ni3(PO4)2", "space_group": "P2_1/c", "property": "band gap", "method": {"name": "HSE06, without phonons or spin–orbit coupling", "program": "dft", "known_error": "In our tests on 44 magnetic insulators of 3d metals, HSE06 missed the measured gap, mostly an edge of absorption, by 0.7 eV on average, and was usually too wide."}, "notes": ["HSE06's band edges were sought on its k-mesh, at points where the ground state's bands lie at or near their edges, and where its own levels pointed to a narrower gap. So a place that symmetry doesn't fix is usually taken from those bands, and is only rough.", "Excitations within a partly filled d shell can absorb light far below this gap.", "Coordinates of k are in the reciprocal axes of the conventional cell.", "The remaining notes are on the crystal's structure and ground state.", "A crystal with this formula and space group has been made, but this one began from another, predicted structure, and needn't have the same arrangement of atoms.", "r²SCAN+U can choose the wrong magnetic order, or give one to a crystal that really has none."], "caution": "The crystal's structure or ground state is in some doubt; see the notes after the results.", "structure": {"cell": {"a": 8.635, "b": 10.942, "c": 6.09, "beta": 100.32}, "sites": [["Ni", "4e", 0.079, 0.1149, 0.1172], ["Ni", "4e", 0.2754, 0.0905, 0.6601], ["Ni", "4e", 0.3594, 0.6934, 0.6197], ["P", "4e", 0.0912, 0.6335, 0.8905], ["P", "4e", 0.3978, 0.087, 0.1909], ["O", "4e", 0.0639, 0.2025, 0.5965], ["O", "4e", 0.0704, 0.5639, 0.6653], ["O", "4e", 0.1399, 0.5552, 0.0959], ["O", "4e", 0.2237, 0.7258, 0.8699], ["O", "4e", 0.2722, 0.0792, 0.9758], ["O", "4e", 0.2956, 0.131, 0.3586], ["O", "4e", 0.4757, 0.5388, 0.7504], ["O", "4e", 0.4795, 0.6844, 0.337]], "relaxed_in": "r²SCAN+U (U = 2.4 eV on Ni)", "starting_structure": "a calculated one from the Materials Project"}, "values": {"band_gap_eV": 4.68, "gap_type": "indirect", "valence_top_at": "zone-boundary point k = (0, 0.5, 0.5)", "conduction_bottom_at": "zone-boundary point k = (0.5, 0.5, 0)", "least_direct_gap_eV": 4.71, "least_direct_gap_at": "near k = (0.25, 0.25, 0.43)", "sizes_of_the_largest_moments_within_atomic_spheres_μB": {"Ni": 1.72}}, "ground_state": {"method": "r²SCAN+U", "program": "dft", "energy_above_hull_meV_per_atom": 42, "band_gap_eV": 3.46, "magnetic_order": "antiferromagnetic"}, "notes_on_the_results": {"notes": ["The remaining notes are on the crystal's structure and ground state.", "The crystal lies 42 meV per atom above another structure of this formula, a measured one (COD 9005770) in space group P2_1/c too but with its atoms arranged differently."]}, "run_times": {"this_property": ["HSE06 single point with band energies (52 atoms, 12 k-points, bands at 9 k-points, spin-polarised): 2.4 min on 32 vCPUs (Intel Xeon)."]}}